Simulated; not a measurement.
{"formula": "HfCo2Ga3", "space_group": "P6/mmm", "property": "electric field gradients and quadrupole couplings", "method": {"name": "r²SCAN", "program": "dft", "known_error": "In our tests on 74 crystals, none a known magnet or with a U, 83 quadrupole couplings lay typically 10% from the measured ones, but small ones can be far off, and in four salts with nearly degenerate d orbitals Fe's Mössbauer splittings were mostly 1.6 to 3 times too large."}, "notes": ["The gradients are for atoms at rest. Vzz is the tensor's principal value of largest size. A coupling is the size of eQVzz/h, for the isotope's tabulated quadrupole moment Q (Stone, IAEA, INDC(NDS)-0833, 2021).", "Spin–orbit coupling is left out, which can move the gradients at and beside Hf. In our tests it moved some heavy elements' by next to nothing, and Bi's in Bi₂Se₃ by over half.", "The gradients are those of the magnetic state, whose order, uneven filling of the orbitals or slight distortion can give a site a gradient or an asymmetry that the structure's symmetry forbids. Where it makes a site's atoms differ, the largest is given. An NQR line leaves out the hyperfine field of that order, which would split it.", "The remaining notes are on the crystal's structure and ground state.", "r²SCAN puts the magnetic metals Cr, Fe and Co too low in energy beside many of their compounds, so one that has been made can seem unstable, most of all where that element is among its competing phases."], "caution": "Some of these results are doubtful; see the notes after them.", "values": {"sites": {"Hf": {"Vzz_1e21_V_per_m2": 26.1, "asymmetry": 0.05, "isotope": "177Hf", "quadrupole_coupling_size_MHz": 2131, "highest_NQR_line_MHz": 456}, "Co": {"Vzz_1e21_V_per_m2": 3.01, "asymmetry": 0.12, "isotope": "59Co", "quadrupole_coupling_size_MHz": 30.5, "highest_NQR_line_MHz": 6.53}, "Ga": {"Vzz_1e21_V_per_m2": -9.85, "asymmetry": 0.62, "Vzz_axis": "along c", "isotope": "69Ga", "quadrupole_coupling_size_MHz": 40.7, "highest_NQR_line_MHz": 21.6}}}, "structure": {"cell": {"a": 4.992, "c": 3.915}, "sites": [["Hf", "1a", 0, 0, 0], ["Co", "2c", "1/3", "2/3", 0], ["Ga", "3g", 0.5, 0, 0.5]], "relaxed_in": "r²SCAN", "starting_structure": "a calculated one from the Alexandria database"}, "ground_state": {"method": "r²SCAN", "program": "dft", "energy_above_hull_meV_per_atom": 99, "magnetic_order": "antiferromagnetic", "kind_of_order_is_decided_in_this_method": false}, "notes_on_the_results": {"notes": ["By Löwdin's projections, Ga's p orbital along the axis of Vzz holds 1.00 electrons, and the two across it 0.76 each on average. These counts move charge from anions to cations, so they compare only between sites with like neighbours, and to about 0.03 electron. In our tests such counts followed large changes of a gradient, but not always those of about 10%.", "At Hf and Co, a coarser mesh of k-points may change the gradient by up to a quarter, or by 0.04 × 10²¹ V/m² where it is small.", "The remaining notes are on the crystal's structure and ground state.", "The magnetic order is undecided, since the lowest states are too close to rank with confidence. DFT often gives a metal weak moments that the real one lacks, so this one's may not be real."]}, "run_times": {"this_property": ["r²SCAN single point with electric field gradients, 2 runs (12 atoms, spin-polarised): 36 s (600 k-points) and 65 s (1,215 k-points) on 16 vCPUs (Intel Xeon).", "r²SCAN single point (12 atoms, 700 k-points, spin-polarised): 67 s on 16 vCPUs (Intel Xeon).", "Together these used 45 vCPU-minutes."]}}